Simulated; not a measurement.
{"formula": "Ba2Ag2Se3", "space_group": "C2/m", "property": "large polarons", "method": {"name": "r²SCAN+rVV10, by Fröhlich's model and Feynman's solution of it, from the band masses, the Born charges and the vibrations at Γ, with the response to a field in r²SCAN", "program": "dft", "known_error": "In our tests on six simple semiconductors and halides, the electrons' coupling lay within 20% of the value that follows from measurements in five (listed by Devreese, arXiv:cond-mat/0004497) and was half of it in CuCl (whose measured phonon we took from memory), and holes, edges of d or f bands and compounds of Pb, Bi or Po weren't tested."}, "notes": ["Spin–orbit coupling is left out. Where an edge is made of the levels of Se, other than s levels, it can change that carrier's mass severalfold, and the other values change with the mass.", "Masses are in electron masses, at the polar phonons' energy from each band edge, and α is the Fröhlich coupling. The model leaves out short-range forces, which can trap a carrier whatever its α.", "The remaining notes are on the crystal's structure and ground state.", "r²SCAN+rVV10 puts Cu's and Ag's filled d levels too high, so such a compound's gap is typically 0.6 to 1.1 eV too narrow, and can close."], "structure": {"cell": {"a": 16.231, "b": 4.383, "c": 12.949, "beta": 121.57}, "sites": [["Ag", "4i", 0.0391, 0, 0.3316], ["Ag", "4i", 0.4132, 0, 0.3312], ["Ba", "4i", 0.2637, 0, 0.6593], ["Ba", "4i", 0.4007, 0, 0.0452], ["Se", "4i", 0.0861, 0, 0.1593], ["Se", "4i", 0.1644, 0, 0.8208], ["Se", "4i", 0.387, 0, 0.5233]], "relaxed_in": "r²SCAN+rVV10", "starting_structure": "a calculated one from the Alexandria database"}, "values": {"electron_frohlich_coupling": 0.989, "electron_polaron_binding_meV": 20, "electron_polaron_mass_m_e": 0.26, "hole_frohlich_coupling": 1.89, "hole_polaron_binding_meV": 39, "hole_polaron_mass_m_e": 1.0, "mean_longitudinal_polar_phonon_meV": 20}, "ground_state": {"method": "r²SCAN+rVV10", "program": "dft", "energy_above_hull_meV_per_atom": 24, "magnetic_order": "none"}, "notes_on_the_results": {"notes": ["ε∞ is 6.47 and ε₀ is 13.6, and 1/ε∞ − 1/ε₀, as a mean over directions, is 0.0812. The longitudinal polar modes that screen most lie at about 21 meV.", "Electrons, at Γ: the conductivity mass is 0.22, and α uses ⟨√m⟩² = 0.22. Summed over the polar modes, α is 0.99, and with a mean phonon of 20 meV the length √(ħ/2mω) is 29.3 Å. The polaron is bound by 20.3 meV, and its mass is 0.26.", "Holes, at Γ: the conductivity mass is 0.56, and α uses ⟨√m⟩² = 0.80. Summed over the polar modes, α is 1.89, and with a mean phonon of 20 meV the length √(ħ/2mω) is 15.3 Å. The polaron is bound by 39.4 meV, and its mass is 1.0. With the band's anisotropy, the coupling is taken to add to the polaron's mass as α = 2.93 would in a round band. By direction and band, the masses run from about 0.20 to 3.7 or more, so one mass stands for them only roughly."]}, "run_times": {"this_property": ["r²SCAN+rVV10 finite-difference Γ-point phonons with their ground state (14 atoms, 48 k-points): 2.5 min on 16 vCPUs (AMD EPYC).", "r²SCAN DFPT permittivity and Born charges with their ground state (14 atoms, 48 k-points, 162-point k-mesh for the density and further k-points of its own for the field's response): 2.8 min on 16 vCPUs (AMD EPYC).", "r²SCAN+rVV10 single point with band energies (14 atoms, 36 k-points, bands at 105 k-points): 22 s on 16 vCPUs (AMD EPYC).", "Together these used 91 vCPU-minutes."]}}